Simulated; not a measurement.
{"material": "amorphous Y₀.₈Ta₀.₂O₁.₇ on 4H-SiC", "family": "amorphous insulators on GaN and silicon carbide", "design": {"channel": "4H-SiC", "host": "Y", "guest": "Ta", "share": 0.2, "nitrogen": 0}, "what": "one cell of amorphous Y₀.₈Ta₀.₂O₁.₇", "formula": "Ta7Y29O61", "method": "Quenched from the melt with the learned potential PET-MAD, which also gave the vibrations, and relaxed with its cell in r²SCAN (our DFT code). The gap with vibrations is from one snapshot, so its difference from the gap at rest is noisy. A gap is at Γ. It passes over one filled level for every 20 anions, and up to as many empty ones that are spread over fewer than ten atoms. The optical permittivity is from r²SCAN in VASP.", "check_against_measurements": {"summary": "Barriers for holes were compared with 18 photoemission values from three groups, mostly of simple oxides on GaN. A change of insulator within one group's values was 0.63 eV off, against 1.03 eV for predicting no change, but among the metal oxides alone it was hardly better than predicting no change. Barriers for electrons failed the same check (1.6 eV off, no better than no change), and oxynitrides, the interface's own dipole and the other properties are unchecked.", "properties": {"barrier for holes": {"bar": "missed, with an error in a change of 0.63 eV, where 0.5 was allowed and predicting no change gives 1.03", "least_change_taken_as_resolved": "0.65 eV"}}, "failed": {"barrier for electrons": "an error in a change of 1.63 eV, against a bar of 0.50 and 1.60 for predicting no change"}}, "known_limit": "Against 12 measured cases on GaN and SiC, ten of this method's conduction edges were within about 0.8 eV, as often high as low. MgO's was about 3 eV too low, and that of an oxide of Al and Ti 1.5 eV too high. So a change in the barrier for electrons between insulators was no better than predicting none.", "caveats": ["By our own rule, a cell is partly crystallised if its cations' strongest Bragg peak is over half a perfect crystal's. Glassy ones have 0.15 to 0.4 of it, and some lie between.", "The hybrid's gaps of these glasses can miss those of real films by about 2 eV either way. Silica's is 9.9 eV against a measured 8.9 (Afanas'ev and Stesmans, 2000), and MgO's barriers on GaN are 2.3 eV for holes and 0.1 for electrons, against a measured 1.2 and 2.8 (Supardan and colleagues, 2019)."], "quench_ps": 14.4, "partly_crystallised": false, "density_g_cm3": 5.778, "optical_permittivity_zz": 3.903, "gap_ev": {"r2scan": 4.21, "hse06": 5.275, "dielectric_dependent_pbe0": 6.089, "dielectric_dependent_pbe0_with_vibrations": 5.767}, "cations": {"Ta": {"anions_around": 5.857, "median_bond_angstrom": 1.977}, "Y": {"anions_around": 6.586, "median_bond_angstrom": 2.298}}, "largest_force_left_ev_angstrom": 0.06, "structure_from_learned_potential": {"lattice_angstrom": [[11.171, 0.0, 0.0], [0.0, 11.171, 0.0], [0.0, 0.0, 11.171]], "sites_fractional": [["Ta", 0.1854, 0.5056, 0.452], ["O", 0.682, 0.3925, 0.7907], ["O", 0.1913, 0.4377, 0.8115], ["Y", 0.6839, 0.4893, 0.9777], ["Y", 0.1952, 0.6418, 0.1805], ["Y", 0.7581, 0.2393, 0.1161], ["Y", 0.1637, 0.0198, 0.1271], ["Y", 0.3879, 0.977, 0.8443], ["O", 0.2314, 0.0761, 0.4937], ["O", 0.072, 0.3776, 0.4638], ["O", 0.5654, 0.4237, 0.3744], ["Y", 0.4465, 0.7593, 0.3425], ["O", 0.6351, 0.5939, 0.6235], ["O", 0.525, 0.8538, 0.9283], ["O", 0.2622, 0.4365, 0.2887], ["Y", 0.0078, 0.4561, 0.9], ["Y", 0.5836, 0.221, 0.768], ["O", 0.4809, 0.1584, 0.417], ["Ta", 0.4255, 0.7635, 0.0432], ["Y", 0.4767, 0.0101, 0.5535], ["O", 0.2256, 0.8897, 0.7599], ["O", 0.0746, 0.7825, 0.1061], ["O", 0.5127, 0.1171, 0.9525], ["O", 0.6577, 0.1074, 0.6138], ["Y", 0.9071, 0.6774, 0.1273], ["Ta", 0.21, 0.9343, 0.3866], ["O", 0.3025, 0.0371, 0.2719], ["O", 0.4031, 0.6117, 0.713], ["Y", 0.982, 0.7259, 0.4804], ["Ta", 0.4232, 0.2496, 0.0198], ["Ta", 0.8698, 0.7392, 0.7724], ["O", 0.5286, 0.3279, 0.6158], ["O", 0.0683, 0.5116, 0.0865], ["O", 0.1393, 0.2046, 0.6821], ["Y", 0.1282, 0.8092, 0.9217], ["Y", 0.451, 0.4492, 0.2153], ["O", 0.8707, 0.6461, 0.6316], ["Y", 0.1597, 0.3363, 0.1132], ["O", 0.9341, 0.1121, 0.7607], ["O", 0.409, 0.1211, 0.7139], ["Y", 0.8187, 0.9975, 0.6279], ["O", 0.3542, 0.8696, 0.4802], ["O", 0.7797, 0.1119, 0.9429], ["O", 0.7845, 0.826, 0.1192], ["O", 0.9748, 0.8603, 0.719], ["Y", 0.7325, 0.8333, 0.3225], ["Y", 0.4776, 0.5016, 0.5457], ["O", 0.7486, 0.616, 0.8316], ["O", 0.9189, 0.4346, 0.7289], ["O", 0.3047, 0.898, 0.0154], ["O", 0.9403, 0.1188, 0.5197], ["O", 0.8388, 0.375, 0.9902], ["Y", 0.6833, 0.9522, 0.0155], ["O", 0.5773, 0.3464, 0.0679], ["Y", 0.2929, 0.2305, 0.3741], ["Y", 0.1085, 0.017, 0.6543], ["O", 0.5694, 0.9261, 0.3911], ["O", 0.5121, 0.6288, 0.955], ["O", 0.2728, 0.1692, 0.0231], ["O", 0.7796, 0.4033, 0.5343], ["O", 0.742, 0.8519, 0.7813], ["O", 0.8687, 0.6793, 0.3241], ["O", 0.8398, 0.8741, 0.4808], ["O", 0.4199, 0.2427, 0.1988], ["O", 0.2741, 0.6784, 0.9793], ["Y", 0.9623, 0.151, 0.3228], ["O", 0.4046, 0.6424, 0.1759], ["Y", 0.2873, 0.7481, 0.6186], ["Ta", 0.761, 0.49, 0.6799], ["O", 0.7918, 0.265, 0.3108], ["Y", 0.5685, 0.7204, 0.7729], ["O", 0.6206, 0.6743, 0.3607], ["Y", 0.2987, 0.2959, 0.7033], ["O", 0.1389, 0.61, 0.5792], ["O", 0.4312, 0.329, 0.8602], ["O", 0.054, 0.2672, 0.9436], ["Y", 0.6443, 0.2588, 0.463], ["O", 0.3451, 0.6165, 0.4526], ["O", 0.06, 0.9993, 0.9484], ["Y", 0.4994, 0.049, 0.2509], ["O", 0.7488, 0.5465, 0.1514], ["O", 0.097, 0.61, 0.3483], ["O", 0.6709, 0.0664, 0.1688], ["O", 0.3044, 0.3842, 0.5254], ["O", 0.1227, 0.8587, 0.519], ["O", 0.4665, 0.8658, 0.6939], ["Ta", 0.9548, 0.1317, 0.9332], ["O", 0.134, 0.2103, 0.254], ["O", 0.9699, 0.6788, 0.8991], ["Y", 0.3457, 0.5199, 0.8842], ["O", 0.5059, 0.8566, 0.1637], ["O", 0.2544, 0.8083, 0.2785], ["Y", 0.9828, 0.2888, 0.6131], ["O", 0.9418, 0.1372, 0.1158], ["O", 0.0658, 0.9769, 0.3014], ["Y", 0.7414, 0.5253, 0.341], ["O", 0.3337, 0.4098, 0.0537]]}, "structure_after_r2scan": {"lattice_angstrom": [[11.339, 0.287, 0.09], [0.287, 10.951, -0.055], [0.09, -0.055, 11.166]], "sites_fractional": [["Ta", 0.1892, 0.5094, 0.4517], ["O", 0.6838, 0.3922, 0.7852], ["O", 0.2038, 0.448, 0.8095], ["Y", 0.6956, 0.4756, 0.9748], ["Y", 0.1977, 0.6486, 0.1789], ["Y", 0.7468, 0.2202, 0.125], ["Y", 0.153, 0.0306, 0.1261], ["Y", 0.3811, 0.9834, 0.8488], ["O", 0.2161, 0.0866, 0.4949], ["O", 0.0831, 0.3763, 0.4613], ["O", 0.5681, 0.4195, 0.3752], ["Y", 0.445, 0.7567, 0.3413], ["O", 0.6366, 0.5956, 0.62], ["O", 0.5174, 0.8534, 0.9286], ["O", 0.2641, 0.4366, 0.2876], ["Y", 0.033, 0.4648, 0.8877], ["Y", 0.5862, 0.2184, 0.7668], ["O", 0.4747, 0.1571, 0.4203], ["Ta", 0.4208, 0.7645, 0.0429], ["Y", 0.4796, 0.0041, 0.5559], ["O", 0.223, 0.8944, 0.7628], ["O", 0.0711, 0.7891, 0.108], ["O", 0.5224, 0.1134, 0.9498], ["O", 0.6559, 0.1006, 0.6114], ["Y", 0.9153, 0.6684, 0.1315], ["Ta", 0.2049, 0.94, 0.3897], ["O", 0.297, 0.0398, 0.2744], ["O", 0.407, 0.6124, 0.7121], ["Y", 0.9787, 0.7308, 0.48], ["Ta", 0.427, 0.249, 0.0182], ["Ta", 0.8678, 0.7413, 0.7747], ["O", 0.5316, 0.3266, 0.6154], ["O", 0.0703, 0.5199, 0.0819], ["O", 0.139, 0.2137, 0.6914], ["Y", 0.1212, 0.82, 0.9239], ["Y", 0.4528, 0.4462, 0.2187], ["O", 0.868, 0.65, 0.6306], ["Y", 0.1663, 0.3438, 0.1109], ["O", 0.9285, 0.1325, 0.7624], ["O", 0.4125, 0.1224, 0.7147], ["Y", 0.8244, 0.0022, 0.6272], ["O", 0.35, 0.8744, 0.4833], ["O", 0.7832, 0.0881, 0.9528], ["O", 0.7775, 0.8099, 0.1187], ["O", 0.9671, 0.8648, 0.7189], ["Y", 0.7279, 0.8267, 0.3187], ["Y", 0.4802, 0.5022, 0.5462], ["O", 0.7522, 0.6149, 0.8335], ["O", 0.9218, 0.4385, 0.7347], ["O", 0.2986, 0.9021, 0.0183], ["O", 0.9382, 0.1228, 0.5206], ["O", 0.8327, 0.317, 0.969], ["Y", 0.6794, 0.9404, 0.0123], ["O", 0.5788, 0.3483, 0.07], ["Y", 0.2847, 0.2317, 0.3743], ["Y", 0.104, 0.0239, 0.6638], ["O", 0.5631, 0.9159, 0.3913], ["O", 0.5161, 0.6243, 0.954], ["O", 0.2841, 0.1688, 0.0149], ["O", 0.7882, 0.3952, 0.5378], ["O", 0.7366, 0.8553, 0.7889], ["O", 0.8661, 0.6673, 0.3275], ["O", 0.8348, 0.8781, 0.476], ["O", 0.4219, 0.239, 0.196], ["O", 0.2745, 0.6817, 0.9786], ["Y", 0.964, 0.1643, 0.3236], ["O", 0.4034, 0.6405, 0.1734], ["Y", 0.285, 0.7517, 0.6199], ["Ta", 0.7643, 0.492, 0.6792], ["O", 0.7853, 0.2709, 0.313], ["Y", 0.5684, 0.7195, 0.7743], ["O", 0.6197, 0.6628, 0.3428], ["Y", 0.3006, 0.2956, 0.7007], ["O", 0.1381, 0.613, 0.5814], ["O", 0.435, 0.3277, 0.8575], ["O", 0.0604, 0.2788, 0.9565], ["Y", 0.6404, 0.2503, 0.4629], ["O", 0.3436, 0.6161, 0.452], ["O", 0.0583, 0.0172, 0.9457], ["Y", 0.4915, 0.045, 0.253], ["O", 0.7798, 0.5192, 0.1407], ["O", 0.099, 0.6162, 0.3478], ["O", 0.6663, 0.0518, 0.178], ["O", 0.3091, 0.3855, 0.5247], ["O", 0.1193, 0.8635, 0.5217], ["O", 0.4604, 0.8648, 0.6968], ["Ta", 0.9397, 0.1585, 0.936], ["O", 0.1323, 0.2153, 0.2458], ["O", 0.9729, 0.6823, 0.8972], ["Y", 0.3584, 0.5224, 0.8839], ["O", 0.4969, 0.8546, 0.164], ["O", 0.2537, 0.8083, 0.2821], ["Y", 0.9838, 0.294, 0.61], ["O", 0.937, 0.1398, 0.1245], ["O", 0.0641, 0.9841, 0.3032], ["Y", 0.7477, 0.5086, 0.3333], ["O", 0.338, 0.414, 0.0536]]}, "run_times": ["r²SCAN and HSE06 on the channel's crystal in our DFT code (8 atoms): 8 s on 16 vCPUs (Intel Xeon).", "melt, quench and vibrations of the glass with PET-MAD, 6 runs (97 atoms): 1,615 to 3,636 s each on 4 vCPUs (AMD EPYC).", "r²SCAN relaxation of the glass in our DFT code, 6 runs (97 atoms): 122 to 611 s each on 16 vCPUs (AMD EPYC, Intel Xeon).", "levels of the glass in our DFT code, once with HSE06 and twice with dielectric-dependent PBE0, 6 runs (97 atoms): 213 to 469 s each on 16 vCPUs (AMD EPYC, Intel Xeon).", "melt and quench of the insulator on the channel with PET-MAD, 10 runs (272 atoms): 866 to 3,555 s each on 16 vCPUs (AMD EPYC).", "r²SCAN relaxation of the stack in our DFT code, 10 runs (368 atoms): 270 to 540 s each on 16 vCPUs (Intel Xeon)."]}